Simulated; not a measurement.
{"formula": "Ba3In2(PO4)4", "space_group": "P2_1/c", "property": "phonon spectrum", "method": {"name": "harmonic phonons by finite displacements in r²SCAN", "program": "The DFT code for the forces and phonopy 4.13 for the interpolation, with our own scripts for the force constants and sums", "known_error": "In our tests of r²SCAN on insulators without moments, the highest optical frequency at Γ, without any longitudinal shift, was typically 1.3% from the measured one (91 crystals) and the entropy at 298 K 1.2% (62), with nine in ten within about 6 and 4%, but one soft polar mode was 30% too low."}, "notes": ["The force constants are from frozen waves at 8 distinct wavevectors, on a superlattice that is at least 17 Å across.", "The LO–TO splitting is from Born charges and ε∞ found by perturbation theory with r²SCAN.", "The optical frequencies at Γ are without the shift of the longitudinal modes.", "The sums over the modes are given whether or not the crystal survives to each temperature, and leave out anharmonicity and thermal expansion.", "An instability between the calculated wavevectors could be missed, as could a weak one to a uniform strain.", "The Debye temperature is that of a Debye spectrum with the same mean frequency, and can lie far from the usual one, which rests on the sound waves.", "The dispersion's lines are in the reciprocal axes of the conventional cell, and run from Γ up to the wave that doubles the primitive cell. A point with * is interpolated, which is least sure for the lowest branches, and can make a real mode imaginary. At ζ = 0 the longitudinal modes have their shift for that direction. Only the lowest and the highest modes are listed, and … stands for the rest.", "Wavevectors q are in the reciprocal axes of the conventional cell.", "The remaining notes are on the crystal's structure and ground state.", "The gap in r²SCAN is typically 20 to 30% too narrow, by our tests."], "values": {"has_imaginary_modes": false, "highest_frequency_cm-1": 1131, "optical_frequencies_at_gamma_cm-1": [54, 60, 63, 63, 70, 76, 78, 78, 81, 83, 87, 89, 91, 91, 94, 97, 101, 108, 114, 118, 119, 122, 123, 126, 127, 129, 130, 133, 135, 136, 145, 146, 150, 152, 153, 153, 164, 166, 166, 167, 171, 175, 177, 182, 182, 182, 183, 183, 185, 199, 202, 203, 204, 204, 206, 212, 212, 213, 223, 249, 250, 251, 255, 256, 269, 271, 284, 291, 297, 317, 325, 331, 341, 341, 350, 384, 389, 400, 403, 409, 410, 410, 418, 442, 443, 445, 454, 456, 459, 462, 465, 531, 535, 538, 539, 544, 546, 553, 556, 557, 559, 561, 565, 581, 581, 584, 594, 597, 599, 604, 610, 617, 622, 623, 623, 936, 936, 944, 955, 956, 957, 959, 961, 962, 969, 979, 979, 988, 989, 994, 997, 1008, 1012, 1038, 1042, 1042, 1058, 1061, 1061, 1065, 1087, 1091, 1097, 1102, 1107, 1109, 1117], "highest_longitudinal_frequency_at_gamma_cm-1": 1131, "frequencies_at_zone_boundary_cm-1": {"q = (1/2, 0, 0)": [33, 47, 54, 66, 68, 70, 72, 76, 76, 77, 79, 79, 81, 82, 88, 93, 94, 96, 96, 97, 100, 107, 108, 112, 123, 123, 124, 125, 130, 133, 135, 139, 140, 141, 144, 146, 154, 155, 157, 162, 163, 164, 165, 172, 175, 175, 182, 185, 186, 186, 187, 193, 196, 197, 202, 204, 205, 213, 213, 220, 221, 228, 244, 248, 248, 251, 265, 268, 281, 284, 310, 313, 316, 321, 327, 335, 339, 352, 389, 390, 390, 401, 409, 409, 414, 421, 442, 444, 447, 452, 459, 460, 463, 465, 533, 534, 536, 537, 546, 548, 553, 556, 558, 561, 563, 565, 581, 584, 586, 593, 598, 600, 604, 606, 617, 623, 626, 635, 939, 940, 943, 954, 958, 959, 960, 960, 963, 969, 979, 982, 984, 990, 992, 1000, 1021, 1024, 1031, 1036, 1042, 1057, 1062, 1068, 1088, 1088, 1091, 1102, 1106, 1117, 1124, 1124], "q = (0, 1/2, 0)": [40, 40, 50, 50, 59, 59, 71, 71, 77, 77, 81, 81, 84, 84, 92, 92, 100, 100, 103, 103, 111, 111, 114, 114, 123, 123, 126, 126, 130, 130, 137, 137, 138, 138, 142, 142, 146, 146, 158, 158, 160, 160, 172, 172, 178, 178, 181, 181, 187, 187, 194, 194, 196, 196, 203, 203, 206, 206, 211, 211, 229, 229, 245, 245, 259, 259, 265, 265, 281, 281, 305, 305, 318, 318, 335, 335, 348, 348, 390, 390, 396, 396, 408, 408, 415, 415, 443, 443, 450, 450, 458, 458, 463, 463, 532, 532, 540, 540, 548, 548, 555, 555, 561, 561, 563, 563, 582, 582, 590, 590, 600, 600, 607, 607, 620, 620, 624, 624, 942, 942, 950, 950, 958, 958, 965, 965, 970, 970, 972, 972, 988, 988, 1002, 1002, 1019, 1019, 1043, 1043, 1044, 1044, 1065, 1065, 1082, 1082, 1096, 1096, 1109, 1109, 1126, 1126], "q = (1/2, 1/2, 0)": [43, 43, 52, 52, 60, 60, 67, 67, 75, 75, 80, 80, 87, 87, 89, 89, 92, 92, 101, 101, 109, 109, 114, 114, 117, 117, 121, 121, 126, 126, 140, 140, 145, 145, 149, 149, 157, 157, 160, 160, 162, 162, 171, 171, 175, 175, 184, 184, 187, 187, 193, 193, 197, 197, 199, 199, 212, 212, 222, 222, 225, 225, 244, 244, 251, 251, 265, 265, 285, 285, 307, 307, 322, 322, 331, 331, 341, 341, 389, 389, 396, 396, 405, 405, 418, 418, 443, 443, 450, 450, 461, 461, 463, 463, 534, 534, 537, 537, 547, 547, 557, 557, 559, 559, 563, 563, 583, 583, 589, 589, 598, 598, 606, 606, 617, 617, 632, 632, 941, 941, 951, 951, 960, 960, 964, 964, 968, 968, 983, 983, 988, 988, 991, 991, 1016, 1016, 1030, 1030, 1056, 1056, 1062, 1062, 1082, 1082, 1098, 1098, 1111, 1111, 1128, 1128], "q = (1/2, 0, 1/2)": [45, 45, 55, 55, 64, 64, 70, 70, 72, 72, 80, 80, 83, 83, 89, 89, 95, 95, 104, 104, 106, 106, 115, 115, 121, 121, 127, 127, 131, 131, 136, 136, 137, 137, 148, 148, 149, 149, 156, 156, 163, 163, 166, 166, 174, 174, 181, 181, 182, 182, 191, 191, 195, 195, 199, 199, 215, 215, 219, 219, 221, 221, 247, 247, 252, 252, 273, 273, 276, 276, 314, 314, 318, 318, 332, 332, 347, 347, 386, 386, 398, 398, 407, 407, 418, 418, 444, 444, 446, 446, 454, 454, 469, 469, 532, 532, 542, 542, 547, 547, 555, 555, 558, 558, 564, 564, 582, 582, 590, 590, 600, 600, 609, 609, 617, 617, 628, 628, 939, 939, 952, 952, 959, 959, 960, 960, 965, 965, 981, 981, 983, 983, 997, 997, 1026, 1026, 1037, 1037, 1045, 1045, 1060, 1060, 1093, 1093, 1102, 1102, 1112, 1112, 1117, 1117], "q = (0, 0, 1/2)": [45, 45, 55, 55, 60, 60, 67, 67, 73, 73, 81, 81, 85, 85, 88, 88, 100, 100, 102, 102, 109, 109, 112, 112, 116, 116, 121, 121, 131, 131, 133, 133, 144, 144, 147, 147, 147, 147, 162, 162, 167, 167, 172, 172, 176, 176, 181, 181, 189, 189, 191, 191, 194, 194, 199, 199, 208, 208, 216, 216, 230, 230, 242, 242, 260, 260, 274, 274, 282, 282, 291, 291, 321, 321, 337, 337, 348, 348, 388, 388, 400, 400, 405, 405, 420, 420, 444, 444, 449, 449, 453, 453, 469, 469, 536, 536, 538, 538, 545, 545, 556, 556, 558, 558, 564, 564, 582, 582, 593, 593, 600, 600, 603, 603, 621, 621, 627, 627, 936, 936, 951, 951, 956, 956, 960, 960, 966, 966, 983, 983, 985, 985, 999, 999, 1025, 1025, 1031, 1031, 1058, 1058, 1065, 1065, 1087, 1087, 1099, 1099, 1105, 1105, 1122, 1122], "q = (1/2, 1/2, 1/2)": [52, 52, 54, 54, 61, 61, 66, 66, 75, 75, 77, 77, 79, 79, 90, 90, 98, 98, 104, 104, 105, 105, 111, 111, 117, 117, 117, 117, 133, 133, 139, 139, 140, 140, 151, 151, 155, 155, 163, 163, 163, 163, 166, 166, 176, 176, 183, 183, 183, 183, 190, 190, 191, 191, 206, 206, 213, 213, 219, 219, 225, 225, 248, 248, 249, 249, 277, 277, 277, 277, 305, 305, 319, 319, 337, 337, 340, 340, 391, 391, 395, 395, 404, 404, 417, 417, 444, 444, 449, 449, 454, 454, 468, 468, 532, 532, 542, 542, 546, 546, 556, 556, 559, 559, 563, 563, 585, 585, 588, 588, 600, 600, 608, 608, 618, 618, 629, 629, 942, 942, 952, 952, 960, 960, 963, 963, 972, 972, 975, 975, 984, 984, 996, 996, 1025, 1025, 1029, 1029, 1046, 1046, 1062, 1062, 1087, 1087, 1103, 1103, 1113, 1113, 1120, 1120], "q = (0, 1/2, 1/2)": [57, 57, 59, 59, 66, 66, 72, 72, 74, 74, 82, 82, 84, 84, 91, 91, 102, 102, 104, 104, 111, 111, 115, 115, 116, 116, 120, 120, 125, 125, 133, 133, 138, 138, 143, 143, 149, 149, 155, 155, 162, 162, 171, 171, 181, 181, 183, 183, 184, 184, 189, 189, 197, 197, 201, 201, 203, 203, 220, 220, 231, 231, 246, 246, 254, 254, 271, 271, 284, 284, 306, 306, 311, 311, 333, 333, 352, 352, 390, 390, 396, 396, 404, 404, 419, 419, 445, 445, 452, 452, 452, 452, 467, 467, 536, 536, 536, 536, 547, 547, 555, 555, 559, 559, 563, 563, 584, 584, 590, 590, 599, 599, 604, 604, 621, 621, 627, 627, 942, 942, 948, 948, 962, 962, 962, 962, 967, 967, 971, 971, 984, 984, 997, 997, 1028, 1028, 1030, 1030, 1058, 1058, 1061, 1061, 1084, 1084, 1096, 1096, 1115, 1115, 1120, 1120]}, "dispersion_cm-1": {"(ζ, 0, 0)": {"ζ = 0": [0, 0, 0, 54, 60, 63, 63, 70, 76, 78, 79, 81, 84, 87, 89, 91, 91, "…", 1102, 1103, 1109, 1117, 1130], "ζ = 1/4*": [19, 32, 44, 59, 64, 65, 67, 73, 74, 78, 79, 79, 83, 84, 89, "…", 1099, 1105, 1114, 1119, 1128], "ζ = 1/2": [33, 47, 54, 66, 68, 70, 72, 76, 76, 77, 79, 79, 81, 82, 88, "…", 1102, 1106, 1117, 1124, 1124]}, "(0, ζ, 0)": {"ζ = 0": [0, 0, 0, 54, 63, 63, 66, 70, 76, 78, 79, 81, 83, 87, 89, 91, 92, "…", 1102, 1107, 1108, 1117, 1129], "ζ = 1/4*": [21, 29, 36, 55, 59, 63, 66, 73, 78, 79, 79, 81, 85, 87, 88, 92, "…", 1098, 1109, 1109, 1121, 1128], "ζ = 1/2": [40, 40, 50, 50, 59, 59, 71, 71, 77, 77, 81, 81, 84, 84, 92, 92, 100, 100, 103, 103, 111, 111, 114, 114, 123, 123, 126, 126, 130, 130, "…", 1065, 1065, 1082, 1082, 1096, 1096, 1109, 1109, 1126, 1126]}, "(0, 0, ζ)": {"ζ = 0": [0, 0, 0, 54, 60, 63, 66, 70, 76, 78, 79, 81, 83, 87, 89, 91, 91, "…", 1097, 1102, 1109, 1115, 1127], "ζ = 1/4*": [24, 29, 53, 58, 59, 65, 66, 67, 72, 73, 77, 80, 83, 85, 88, "…", 1096, 1101, 1112, 1115, 1126], "ζ = 1/2": [45, 45, 55, 55, 60, 60, 67, 67, 73, 73, 81, 81, 85, 85, 88, 88, 100, 100, 102, 102, 109, 109, 112, 112, 116, 116, 121, 121, 131, 131, "…", 1065, 1065, 1087, 1087, 1099, 1099, 1105, 1105, 1122, 1122]}}, "density_of_states": {"bin_width_cm-1": 100, "percent_of_modes": [12, 24, 11, 7, 8, 12, 4, 0, 0, 11, 8, 3]}, "mean_frequency_cm-1": 443, "mean_frequency_by_element_cm-1": {"Ba": 95, "In": 174, "P": 640, "O": 493}, "debye_temperature_of_the_mean_frequency_K": 850, "widest_gap_cm-1": 301, "branch_groups": [{"branches": 62, "range_cm-1": [0, 233], "kinetic_energy_percent": {"O": 46, "Ba": 29, "In": 16}}, {"branches": 16, "range_cm-1": [241, 354], "kinetic_energy_percent": {"O": 74, "P": 13, "In": 12}}, {"branches": 8, "range_cm-1": [384, 421], "kinetic_energy_percent": {"O": 97}}, {"branches": 8, "range_cm-1": [442, 469], "kinetic_energy_percent": {"O": 96}}, {"branches": 12, "range_cm-1": [531, 565], "kinetic_energy_percent": {"O": 75, "P": 24}}, {"branches": 8, "range_cm-1": [581, 610], "kinetic_energy_percent": {"O": 75, "P": 24}}, {"branches": 4, "range_cm-1": [617, 635], "kinetic_energy_percent": {"O": 76, "P": 22}}, {"branches": 32, "range_cm-1": [936, 1131], "kinetic_energy_percent": {"O": 69, "P": 31}}], "zero_point_energy_meV_per_atom": 82.4, "vibrational_free_energy_meV_per_atom": {"50 K": 82, "100 K": 80, "200 K": 69, "298 K": 52, "600 K": -34, "1000 K": -201}, "vibrational_entropy_J_per_K_mol_atoms": {"50 K": 2.0, "100 K": 6.2, "200 K": 13.9, "298 K": 20.2, "600 K": 34.0, "1000 K": 45.7}, "isochoric_heat_capacity_J_per_K_mol_atoms": {"50 K": 3.9, "100 K": 8.5, "200 K": 13.9, "298 K": 17.2, "600 K": 21.9, "1000 K": 23.7}, "isochoric_specific_heat_at_298_K_J_per_g_K": 0.42, "mean_on_site_force_constant_N_per_m": {"Ba": 92, "In": 275, "P": 999, "O": 327}, "rms_displacement_along_one_axis_at_298_K_Å": {"Ba": 0.098, "In": 0.074, "P": 0.077, "O": 0.105}, "rms_displacement_along_one_axis_at_0_K_Å": {"Ba": 0.039, "In": 0.033, "P": 0.041, "O": 0.061}, "rms_displacement_by_axis_at_298_K_Å": {"Ba": {"a": 0.099, "b": 0.104, "c": 0.095}, "In": {"a": 0.076, "b": 0.072, "c": 0.074}, "P": {"a": 0.081, "b": 0.076, "c": 0.075}, "O": {"a": 0.106, "b": 0.104, "c": 0.105}}}, "structure": {"cell": {"a": 8.781, "b": 9.673, "c": 9.177, "beta": 114.71}, "sites": [["Ba", "2a", 0, 0, 0], ["Ba", "4e", 0.2705, 0.1823, 0.4373], ["In", "4e", 0.2593, 0.6292, 0.2601], ["P", "4e", 0.0432, 0.6308, 0.8623], ["P", "4e", 0.4157, 0.5855, 0.679], ["O", "4e", 0.0356, -0.0085, 0.7193], ["O", "4e", 0.0849, 0.7039, 0.733], ["O", "4e", 0.081, 0.221, 0.6046], ["O", "4e", 0.2019, 0.5918, 0.0118], ["O", "4e", 0.2942, 0.623, 0.5063], ["O", "4e", 0.341, 0.0366, 0.232], ["O", "4e", 0.4068, 0.0554, 0.8098], ["O", "4e", 0.4396, 0.7131, 0.7908]], "relaxed_in": "r²SCAN", "starting_structure": "a calculated one from the Materials Project"}, "ground_state": {"method": "r²SCAN", "program": "dft", "energy_above_hull_meV_per_atom": 0, "magnetic_order": "none"}, "notes_on_the_results": {"notes": ["The zone's boundary is listed only where a wave doubles the cell. The softest mode there has 63% of its kinetic energy on Ba, 18% on O and 11% on In. Ba moves furthest."]}, "run_times": {"this_property": ["r²SCAN single point, 348 runs: from 14 s (50 atoms, 32 k-points) to 66 s (100 atoms, 16 k-points) on 16 vCPUs, summing to 4.1 h.", "r²SCAN DFPT permittivity and Born charges with their ground state (50 atoms, 16 k-points, further k-points of its own for the field's response): 56 s on 16 vCPUs (AMD EPYC).", "phonopy, phonon spectrum and thermal properties from given force constants (50 atoms): 20 s on 4 vCPUs (AMD EPYC).", "phonopy, phonon density of states from given force constants (50 atoms): 7 s on 4 vCPUs (AMD EPYC).", "phonopy, phonon dispersion from given force constants (50 atoms): 6 s on 4 vCPUs (AMD EPYC).", "Together these used 66 vCPU-hours."]}}